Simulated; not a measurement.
{"formula": "Na2LiF3", "space_group": "Immm", "property": "spin–orbit splittings at the band edges", "method": {"name": "r²SCAN with spin–orbit coupling", "program": "dft", "known_error": "In our tests on 11 semiconductors with no atom heavier than tellurium, r²SCAN's split-off energies were typically 5% under the measured ones (in Carrier and Wei, arXiv:cond-mat/0403409), while its gaps are usually too narrow, and its spin splittings have had only one test against measurement (Sakano et al., arXiv:1205.3005)."}, "notes": ["The bands, and so the gap, were made self-consistent with spin–orbit coupling, with no atom moved.", "The crystal has an inversion, which with time reversal keeps every level twofold, so no band's spins are split.", "The remaining notes are on the crystal's structure and ground state.", "The gap of a halide in r²SCAN is typically 25 to 35% too narrow, by our tests."], "values": {"r²SCAN_gap_without_the_coupling_eV": 7.76, "r²SCAN_gap_with_the_coupling_eV": 7.75, "valence_top_at": "Γ", "conduction_bottom_at": "Γ", "valence_split_off_energy_eV": 0.059, "valence_spin_splitting_meV": 0, "valence_spin_splitting_coefficient_α_eV_Å": 0, "conduction_spin_splitting_meV": 0, "conduction_spin_splitting_coefficient_α_eV_Å": 0}, "structure": {"cell": {"a": 3.09, "b": 4.481, "c": 9.379}, "sites": [["Na", "4i", 0, 0, 0.3324], ["Li", "2a", 0, 0, 0], ["F", "2d", 0.5, 0, 0.5], ["F", "4j", 0.5, 0, 0.1506]], "relaxed_in": "r²SCAN", "starting_structure": "a calculated one from the Alexandria database"}, "ground_state": {"method": "r²SCAN", "program": "dft", "energy_above_hull_meV_per_atom": 44, "magnetic_order": "none"}, "notes_on_the_results": {"notes": ["Without the coupling, the valence edge at Γ has three levels within 99 meV. With it, the second pair of levels there lies 49 meV lower than the first, and the third 120 meV lower. That fits one threefold level which the crystal field has split, with a split-off energy of 59 meV, though the levels' orbitals weren't examined.", "Without the coupling, the conduction edge isn't a threefold level that lies clear of the other bands, so it gets no split-off energy."]}, "run_times": {"this_property": ["r²SCAN+SOC single point with band energies (6 atoms, 135 k-points, with a search for the band edges over many further k-points): 5 s on 16 vCPUs (Intel Xeon)."]}}